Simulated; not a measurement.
{"formula": "Sc2AuGa", "space_group": "P4/mmm", "property": "orbital make-up of the electronic states", "method": {"name": "r²SCAN, with Löwdin's projections of the states", "program": "our DFT code", "known_error": "In our tests on 61 crystals, our DFT code and VASP agreed within 0.05 eV on a centre and 1 point on a share nine times in ten, but another choice of orbitals often changes a share by 10 to 60% of itself, and typically moves a centre by 0.1 eV, or by 0.3 for an early metal's d and 0.7 for a metal's p."}, "notes": ["Our DFT code projects the states on free atoms' orbitals, made orthogonal by Löwdin's method, and our own script averages over energy, so counts and shares are approximate.", "A shell's centre is the mean energy of the middle 80% of its filled states, over all its element's atoms, and its marks are the means around their 10% and 90% points. Its count includes its share of the bonds, so a formally empty shell has one too.", "Energies are from the Fermi level, and states are counted down to −12 eV, or −17 for Sc 3d, Ga 4s and Ga 4p. A shell may have gaps between its marks, so its centre is a mean and needn't be a level. Weight in a distant band can pull a mark far out, and the centre too.", "Densities of states are of both spins, and are converged to about 5%, except beside narrow peaks and in dips. Those at the Fermi level are averaged over about 0.1 eV, so beside a steep edge they take in its tail.", "The rest of the states lies in shells that aren't named, such as most elements' outer s, or in no orbital, as between the atoms. Most metals' empty p shells aren't projected on, so their neighbours' counts and shares take in part of that weight.", "The d shell of Sc is wide enough to take in part of the neighbours' states, so its weight in the filled states and at the Fermi level can be too high.", "These states are calculated without spin–orbit coupling, which would split Au 5d."], "structure": {"cell": {"a": 3.329, "c": 6.907}, "sites": [["Sc", "2g", 0, 0, 0.2499], ["Au", "1c", 0.5, 0.5, 0], ["Ga", "1d", 0.5, 0.5, 0.5]], "relaxed_in": "r²SCAN", "starting_structure": "a calculated one from the Alexandria database"}, "values": {"filled_shells": {"Sc 3d": {"electrons_per_atom": 1.9, "centre_eV": -2.23, "lower_mark_eV": -5.9, "upper_mark_eV": -0.3}, "Au 5d": {"electrons_per_atom": 9.6, "centre_eV": -5.23, "lower_mark_eV": -5.9, "upper_mark_eV": -4.1}, "Ga 4s": {"electrons_per_atom": 1.3, "centre_eV": -6.6, "lower_mark_eV": -8.4, "upper_mark_eV": -3.3}, "Ga 4p": {"electrons_per_atom": 2.6, "centre_eV": -2.51, "lower_mark_eV": -6.1, "upper_mark_eV": -0.6}}, "states_at_the_fermi_level_per_eV_per_atom": 0.51, "mean_states_per_eV_per_atom_in_ranges_from_the_fermi_level": {"−1.5 to 0 eV": 0.53, "−0.3 to 0 eV": 0.58, "0 to 0.3 eV": 0.65, "0 to 1.5 eV": 1.12}, "shares_at_the_fermi_level_percent": {"Sc 3d": 67, "Ga 4p": 13, "Au 5d": 5, "Ga 4s": 1, "the rest": 13}, "states_at_the_fermi_level_per_eV_per_atom_of_its_element": {"Sc 3d": 0.69, "Au 5d": 0.1, "Ga 4s": 0.03, "Ga 4p": 0.27}}, "ground_state": {"method": "r²SCAN", "program": "our DFT code", "energy_above_hull_meV_per_atom": 23, "magnetic_order": "none"}, "notes_on_the_results": {"notes": ["Within 1.5 eV of the Fermi level the density of states, per eV and atom and averaged over about 0.1 eV, is highest (1.79) at +1.05 eV. Within 1.5 eV of the Fermi level it is lowest (0.45) at −0.60 eV."]}, "run_times": {"this_property": ["Our DFT code, r²SCAN single point with density of states (4 atoms, 605 k-points, 4,000-point k-mesh for the density of states): 20 s on 4 vCPUs (AMD EPYC)."]}}